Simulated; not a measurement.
{"formula": "Ni5In3Sn2", "space_group": "Cmcm", "property": "electric field gradients and quadrupole couplings", "method": {"name": "r²SCAN", "program": "our DFT code", "known_error": "In our tests on 74 crystals, 83 quadrupole couplings of various elements lay typically 10% from the measured ones, and within 25% four times in five, though small ones can be far off."}, "notes": ["The gradients are for atoms at rest. Vzz is the tensor's principal value of largest size. A coupling is the size of eQVzz/h, for the isotope's tabulated quadrupole moment Q (Stone, IAEA, INDC(NDS)-0833, 2021). A site's number counts its element's sites in the structure's order.", "Spin–orbit coupling is left out, which can move the gradients at and beside In and Sn. In our tests it moved some heavy elements' by next to nothing, and Bi's in Bi₂Se₃ by over half."], "caution": "Some of these results are doubtful; see the notes after them.", "structure": {"cell": {"a": 4.2, "b": 12.696, "c": 11.949}, "sites": [["Ni", "4c", 0, 0.3381, 0.25], ["Ni", "8f", 0, 0.1564, 0.1372], ["Ni", "8f", 0, 0.4781, 0.6375], ["In", "4a", 0, 0, 0], ["In", "8f", 0, 0.3322, 0.0256], ["Sn", "4c", 0, 0.7086, 0.25], ["Sn", "4c", 0, 0.9642, 0.25]], "relaxed_in": "r²SCAN", "starting_structure": "a guess, made by putting other elements into another crystal's structure, and relaxing or resizing it with learned potentials"}, "values": {"sites": {"Ni1": {"Vzz_1e21_V_per_m2": -3.24, "asymmetry": 0.96, "isotope": "61Ni", "quadrupole_coupling_size_MHz": 12.7, "highest_NQR_line_MHz": 7.27}, "Ni2": {"Vzz_1e21_V_per_m2": -1.71, "asymmetry": 0.97, "isotope": "61Ni", "quadrupole_coupling_size_MHz": 6.7, "highest_NQR_line_MHz": 3.84}, "Ni3": {"Vzz_1e21_V_per_m2": -1.22, "asymmetry": 0.47, "isotope": "61Ni", "quadrupole_coupling_size_MHz": 4.77, "highest_NQR_line_MHz": 2.47}, "In1": {"Vzz_1e21_V_per_m2": 19.0, "asymmetry": 0.51, "Vzz_axis": "at 80° to its shortest bond (to Ni)", "isotope": "115In", "quadrupole_coupling_size_MHz": 354, "highest_NQR_line_MHz": 57.7}, "In2": {"Vzz_1e21_V_per_m2": -11.7, "asymmetry": 0.77, "Vzz_axis": "towards a neighbouring Ni", "isotope": "115In", "quadrupole_coupling_size_MHz": 219, "highest_NQR_line_MHz": 34.6}, "Sn1": {"Vzz_1e21_V_per_m2": -17.4, "asymmetry": 0.47}, "Sn2": {"Vzz_1e21_V_per_m2": -16.3, "asymmetry": 0.37}}}, "ground_state": {"method": "r²SCAN", "program": "our DFT code", "energy_above_hull_meV_per_atom": 39, "magnetic_order": "none"}, "notes_on_the_results": {"notes": ["By Löwdin's projections, In1's p orbital along the axis of Vzz holds 0.62 electrons, and the two across it 0.86 each on average; In2's p orbital along the axis of Vzz holds 0.86 electrons, and the two across it 0.70 each on average. These counts move charge from anions to cations, so they compare only between sites with like neighbours, and to about 0.03 electron. In our tests such counts followed large changes of a gradient, but not always those of about 10%.", "The gradient at Ni1, Ni2 and Ni3 is less sure than the known error says. In our repeats of gradients over 0.3 × 10²¹ V/m² that passed our other checks, our DFT code's and VASP's sizes differed by over a quarter at 17 of 48 sites of Ni and 12 of 44 of Ir, against 4% of all others.", "At Ni1, Ni2, Ni3, Sn1 and Sn2, a coarser mesh of k-points may change the gradient by up to a quarter, or by 0.04 × 10²¹ V/m² where it is small.", "Where the asymmetry is near 1, Vzz's sign and axis say little."]}, "run_times": {"this_property": ["Our DFT code, r²SCAN single point with electric field gradients, 2 runs (20 atoms): 37 s (288 k-points) and 53 s (600 k-points) on 16 vCPUs (Intel Xeon).", "Our DFT code, r²SCAN single point (20 atoms, 288 k-points): 40 s on 16 vCPUs (AMD EPYC).", "Together these used 35 vCPU-minutes."]}}